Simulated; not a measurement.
{"material": "amorphous SiO₂/largely crystalline HfO₂ with an oxide layer of 50% Mg and 50% Nb, at 10.9×10¹⁴ cations/cm²", "family": "thinner and thicker dipole layers between amorphous silica and largely crystalline hafnia", "design": {"dopant": "Mg", "codopant": "Nb", "share": 50, "cations": 12}, "added_cations_1e14_per_cm2": {"Mg": 5.44, "Nb": 5.44}, "method": "Learned potentials made this structure. NEP89 quenched the two films, and PET-MAD relaxed them, and then, with every mass set to 25 u, melted the middle of the stack at 5000 K, held it at 3200 K for 4.5 ps, cooled it to 1400 K in 9 ps and then to 100 K, and relaxed it. r²SCAN at 500 eV (PAW, Γ point, dipole correction) then relaxed it for up to 12 steps, towards 0.12 eV/Å. Atoms tagged 0 stayed where the potentials put them, and those tagged 2 moved as one body. The undoped stacks' and crystalline oxides' values were calculated beforehand in the DFT code, with the same PAW files. A threshold shift is the vacuum step of a blank, which is the same stack with a layer of HfO₂, less this stack's. The blank's layer has as many cations as this one. What HSE06 adds to the blank is taken from a blank with eight. No cell was tested for whether bonds still join the silica to the hafnia.", "check_against_measurements": "At this dose the method failed its check. With La, Al and Y, mean shifts from the blank were 0.37 V off, where predicting no shift gives 0.29, though the three came out in the measured order. From the stack with no layer, which wasn't the check's zero, they were 0.20 V off. The measured values were interpolated or scaled from other doses, and the other elements and quantities are unchecked at this one. Measured with Mg alone, in other stacks: −0.2 V (Ritzenthaler et al., ICICDT 2015) and −0.5 V (Sato et al., VLSI Symposium 2008), both at unknown doses. No measured shift was compared for Nb.", "limits": "There is no silicon channel, gate metal or fixed charge, and the layer was put at the interface by hand. The potentials have no explicit long-range electrostatics. PET-MAD's energies favour large dipoles more than r²SCAN's do, so it probably exaggerates differences between layers. The slab's free faces can set its gap. The melt's height is fixed by an assumed volume for each oxide, which the added thickness mostly repeats.", "note": "This is one small glass. Its step scatters from glass to glass by 0.6 to 1.2 V, depending on the layer, so only the mean of many is a prediction. A state's shares are as the DFT code divides it among the atoms, and another division would give other shares.", "zero_of_the_shifts": "The blank only adds HfO₂ to HfO₂, which should shift nothing, yet its vacuum step lies 0.41 ± 0.05 V from that of the stack with no layer, for an unknown cause. So the zero of these shifts is unsure by about that much, and those from the blank were mostly more negative than the measured ones. This layer's mean shift is negative from the blank and positive from the stack with no layer, so the calculation doesn't show which way it moves a threshold.", "threshold_shift_of_all_cells_V": {"mean": -0.16, "standard_error": 0.075, "cells": 128, "mean_from_the_stack_with_no_layer": 0.25}, "r2SCAN": {"vacuum_step_hafnia_less_silica_eV": -1.02, "slab_gap_eV": 2.564, "highest_filled_state_shares": {"O": 0.94, "Si": 0.0, "Hf": 0.05, "Mg": 0.0, "Nb": 0.01}, "lowest_empty_state_shares": {"O": 0.3, "Si": 0.03, "Hf": 0.0, "Mg": 0.0, "Nb": 0.67}, "threshold_shift_V": -0.417, "largest_force_left_eV_per_angstrom": 0.054, "dopants": {"Mg": {"effective_coordination_number": 4.55, "oxygen_bond_angstrom": 2.059, "share_of_its_oxygens_on_Si": 0.18, "share_of_its_oxygens_on_Hf": 0.64}, "Nb": {"effective_coordination_number": 4.66, "oxygen_bond_angstrom": 1.922, "share_of_its_oxygens_on_Si": 0.35, "share_of_its_oxygens_on_Hf": 0.58}}, "Si_O_Si_bridges": 41, "oxygens_on_one_Si": 14, "O_O_bonds": 0}, "structure_from_the_learned_potentials": {"cell_angstrom": [10.5, 10.5, 30.0], "elements": "O O O O Si O Si O O O O O Si O O Si Si Si O Si Si O O O Si O Si O O Si O O O Si O O O O O Si Si O O Si O O O O O Si Si O O O O O O Si Si O Si O O O Si Si O O Si O O Si O Hf Hf O O O O O O O O O O O O Hf O O Hf Hf O O O Hf Hf O O Hf O Hf Hf O Hf Hf Hf Hf O O Hf O Hf O O O O O O O O O O Hf O O O O Hf Hf Hf Hf O O O O Hf O Hf O O Hf O O O Mg O Mg O Nb O O Nb Mg O Nb O O O O Mg Nb O Nb O O O O O O Mg O O Nb O O Mg", "tags": "010011110010000101000110111100010010000011101100100010111111000110101101212112222211122112221222111211121121112222121111211121222112122222212111111111111111111111111111111111111", "positions_angstrom": [[7.958, 3.794, 7.623], [6.087, 8.402, 9.961], [5.118, 6.359, 5.323], [9.864, 5.05, 6.072], [2.987, 9.594, 9.648], [0.666, 3.291, 9.719], [3.638, 4.407, 10.688], [5.67, 10.498, 11.649], [9.252, 0.925, 7.774], [0.346, 1.408, 5.641], [7.002, 2.287, 11.871], [6.62, 9.999, 7.636], [1.799, 3.466, 8.585], [5.679, 4.941, 7.411], [5.818, 0.955, 5.464], [8.802, 7.242, 14.46], [1.825, 1.175, 6.318], [4.818, 9.184, 12.101], [1.164, 7.209, 6.529], [4.845, 2.131, 6.014], [5.746, 4.946, 5.779], [6.436, 3.627, 9.681], [6.688, 5.035, 11.816], [1.703, 10.051, 6.324], [0.81, 3.699, 11.276], [5.785, 7.788, 12.334], [10.112, 6.408, 11.954], [10.178, 4.77, 11.75], [5.318, 7.782, 7.652], [0.31, 5.913, 7.103], [3.46, 8.271, 5.978], [2.239, 4.473, 11.513], [8.858, 8.914, 8.803], [5.643, 9.071, 8.586], [3.561, 8.878, 11.057], [2.117, 8.838, 8.403], [7.311, 4.863, 5.314], [4.976, 3.59, 5.262], [1.847, 2.175, 7.606], [2.095, 8.552, 6.804], [9.101, 7.382, 9.315], [1.007, 10.244, 12.518], [7.709, 0.47, 10.084], [9.296, 1.217, 6.144], [8.844, 6.933, 12.831], [3.252, 3.773, 9.239], [4.357, 10.012, 8.903], [9.771, 6.56, 8.129], [7.765, 6.552, 9.794], [6.4, 3.652, 8.095], [5.002, 7.804, 6.052], [8.697, 2.614, 5.568], [10.101, 7.267, 10.585], [8.28, 0.032, 5.595], [10.189, 0.294, 10.212], [8.031, 0.138, 12.865], [4.487, 5.818, 10.443], [8.984, 0.035, 9.147], [7.155, 0.682, 11.61], [1.637, 9.003, 14.786], [6.719, 10.214, 5.999], [3.318, 1.574, 5.741], [5.481, 2.404, 7.524], [0.79, 2.186, 11.898], [0.898, 0.689, 11.194], [8.514, 4.124, 6.126], [2.197, 0.394, 10.237], [6.064, 8.851, 5.374], [6.24, 3.554, 11.28], [8.549, 5.048, 16.851], [1.253, 4.799, 7.836], [1.323, 0.001, 14.092], [6.223, 2.41, 22.914], [9.129, 9.367, 20.508], [7.688, 2.408, 24.307], [9.261, 8.737, 14.899], [0.091, 7.51, 17.141], [0.97, 5.91, 22.917], [0.971, 9.415, 22.914], [0.973, 2.414, 22.924], [8.946, 9.424, 22.716], [3.734, 7.664, 24.673], [4.883, 0.693, 21.143], [5.411, 2.284, 14.868], [5.006, 7.624, 21.133], [6.54, 4.156, 24.736], [3.697, 9.425, 22.717], [8.866, 2.361, 20.549], [6.788, 1.77, 17.424], [3.733, 4.162, 24.684], [5.11, 7.659, 23.207], [7.693, 5.907, 24.306], [7.874, 0.122, 19.573], [1.296, 7.663, 24.726], [8.949, 2.411, 22.725], [5.104, 0.661, 23.206], [3.502, 5.355, 16.956], [3.344, 3.426, 16.48], [4.634, 3.442, 11.527], [10.354, 0.663, 23.209], [0.051, 0.422, 15.01], [0.17, 9.48, 16.738], [4.223, 9.37, 20.56], [6.546, 7.658, 24.732], [3.57, 6.162, 20.638], [7.032, 10.138, 17.783], [7.693, 9.412, 24.303], [3.621, 2.252, 20.534], [6.742, 10.174, 15.569], [8.923, 10.407, 16.96], [2.443, 5.91, 24.303], [6.22, 9.41, 22.917], [2.441, 2.412, 24.311], [8.98, 4.162, 24.68], [7.134, 3.172, 20.329], [1.289, 0.66, 24.735], [1.828, 2.689, 19.994], [4.955, 9.696, 18.654], [10.122, 0.697, 21.055], [4.279, 5.627, 18.841], [8.98, 0.66, 24.681], [2.77, 0.271, 19.685], [4.585, 4.18, 20.999], [8.68, 6.103, 20.492], [6.537, 0.661, 24.732], [2.748, 8.034, 20.021], [3.731, 0.663, 24.68], [1.292, 4.164, 24.738], [10.358, 7.663, 23.204], [5.813, 4.159, 19.297], [0.984, 7.336, 19.145], [10.357, 4.16, 23.212], [5.771, 4.346, 17.154], [8.947, 5.913, 22.72], [8.985, 7.664, 24.673], [3.7, 5.908, 22.72], [2.442, 9.415, 24.301], [3.698, 2.415, 22.725], [5.105, 4.157, 23.211], [10.322, 7.577, 20.944], [6.221, 5.906, 22.921], [6.852, 6.337, 17.039], [4.587, 2.56, 18.82], [10.003, 6.237, 14.958], [9.799, 4.134, 21.05], [5.381, 7.592, 14.471], [8.428, 1.972, 15.219], [0.8, 1.074, 19.317], [2.366, 8.706, 17.406], [5.233, 2.517, 16.628], [1.014, 6.841, 12.637], [1.727, 5.732, 20.398], [10.404, 5.5, 16.734], [4.39, 0.628, 14.528], [4.476, 9.417, 13.659], [8.352, 0.237, 14.822], [7.189, 8.155, 17.63], [2.008, 5.875, 15.53], [3.636, 6.919, 13.673], [0.067, 9.346, 18.955], [8.912, 2.782, 16.986], [3.192, 10.254, 17.842], [9.955, 5.83, 18.938], [6.171, 6.637, 10.851], [4.185, 0.698, 16.54], [7.155, 5.68, 19.128], [7.303, 6.906, 15.014], [2.448, 1.097, 14.432], [1.468, 0.702, 17.353], [9.789, 2.48, 18.806], [0.717, 4.24, 19.581], [4.935, 6.651, 16.225], [1.673, 5.594, 17.913], [1.979, 7.15, 14.199], [7.844, 7.864, 20.58], [0.3, 3.672, 16.427], [1.722, 2.282, 16.011]]}, "structure_after_r2SCAN": {"cell_angstrom": [10.5, 10.5, 30.0], "elements": "O O O O Si O Si O O O O O Si O O Si Si Si O Si Si O O O Si O Si O O Si O O O Si O O O O O Si Si O O Si O O O O O Si Si O O O O O O Si Si O Si O O O Si Si O O Si O O Si O Hf Hf O O O O O O O O O O O O Hf O O Hf Hf O O O Hf Hf O O Hf O Hf Hf O Hf Hf Hf Hf O O Hf O Hf O O O O O O O O O O Hf O O O O Hf Hf Hf Hf O O O O Hf O Hf O O Hf O O O Mg O Mg O Nb O O Nb Mg O Nb O O O O Mg Nb O Nb O O O O O O Mg O O Nb O O Mg", "tags": "010011110010000101000110111100010010000011101100100010111111000110101101212112222211122112221222111211121121112222121111211121222112122222212111111111111111111111111111111111111", "positions_angstrom": [[7.958, 3.794, 7.623], [6.079, 8.39, 9.962], [5.118, 6.359, 5.323], [9.864, 5.05, 6.072], [2.98, 9.581, 9.631], [0.665, 3.257, 9.7], [3.62, 4.393, 10.695], [5.561, 10.462, 11.612], [9.252, 0.925, 7.774], [0.346, 1.408, 5.641], [6.95, 2.214, 11.857], [6.62, 9.999, 7.636], [1.799, 3.466, 8.585], [5.679, 4.941, 7.411], [5.818, 0.955, 5.464], [8.608, 7.006, 14.354], [1.825, 1.175, 6.318], [4.753, 9.108, 12.039], [1.164, 7.209, 6.529], [4.845, 2.131, 6.014], [5.746, 4.946, 5.779], [6.424, 3.592, 9.675], [6.671, 4.98, 11.796], [1.703, 10.051, 6.324], [0.786, 3.648, 11.261], [5.752, 7.759, 12.321], [10.011, 6.322, 11.9], [10.115, 4.693, 11.688], [5.318, 7.782, 7.652], [0.31, 5.913, 7.103], [3.46, 8.271, 5.978], [2.209, 4.436, 11.508], [8.858, 8.914, 8.803], [5.643, 9.071, 8.586], [3.515, 8.784, 10.986], [2.117, 8.838, 8.403], [7.311, 4.863, 5.314], [4.976, 3.59, 5.262], [1.847, 2.175, 7.606], [2.095, 8.552, 6.804], [9.064, 7.372, 9.296], [0.848, 10.121, 12.416], [7.647, 0.441, 10.045], [9.296, 1.217, 6.144], [8.677, 6.801, 12.707], [3.248, 3.778, 9.235], [4.357, 10.012, 8.903], [9.771, 6.56, 8.129], [7.722, 6.528, 9.727], [6.4, 3.652, 8.095], [5.002, 7.804, 6.052], [8.697, 2.614, 5.568], [10.049, 7.23, 10.567], [8.28, 0.032, 5.595], [10.154, 0.32, 10.159], [7.919, -0.036, 12.774], [4.478, 5.798, 10.467], [8.944, 0.032, 9.131], [7.061, 0.612, 11.565], [1.463, 8.856, 14.694], [6.719, 10.214, 5.999], [3.318, 1.574, 5.741], [5.481, 2.404, 7.524], [0.768, 2.135, 11.878], [0.855, 0.648, 11.158], [8.514, 4.124, 6.126], [2.187, 0.369, 10.244], [6.064, 8.851, 5.374], [6.211, 3.501, 11.273], [8.316, 4.73, 16.696], [1.253, 4.799, 7.836], [1.09, -0.17, 14.003], [5.93, 2.047, 22.746], [8.869, 9.014, 20.349], [7.395, 2.044, 24.138], [9.096, 8.486, 14.817], [-0.118, 7.22, 16.992], [0.677, 5.547, 22.749], [0.678, 9.052, 22.746], [0.68, 2.05, 22.755], [8.653, 9.06, 22.548], [3.441, 7.301, 24.505], [4.613, 0.33, 20.978], [5.211, 2.058, 14.719], [4.734, 7.264, 20.967], [6.247, 3.792, 24.568], [3.404, 9.061, 22.549], [8.604, 1.996, 20.38], [6.514, 1.449, 17.31], [3.44, 3.799, 24.515], [4.817, 7.295, 23.039], [7.4, 5.544, 24.137], [7.627, -0.198, 19.441], [1.002, 7.3, 24.558], [8.656, 2.048, 22.556], [4.811, 0.297, 23.038], [3.294, 5.092, 16.806], [3.126, 3.164, 16.342], [4.604, 3.402, 11.514], [10.061, 0.3, 23.04], [-0.205, 0.209, 14.898], [-0.071, 9.196, 16.61], [3.968, 9.009, 20.384], [6.253, 7.295, 24.564], [3.297, 5.801, 20.481], [6.794, 9.829, 17.637], [7.4, 9.049, 24.134], [3.369, 1.892, 20.366], [6.541, 9.814, 15.433], [8.691, 10.128, 16.845], [2.15, 5.547, 24.134], [5.927, 9.046, 22.749], [2.148, 2.048, 24.143], [8.687, 3.799, 24.512], [6.882, 2.837, 20.181], [0.996, 0.297, 24.567], [1.576, 2.326, 19.826], [4.727, 9.38, 18.487], [9.865, 0.342, 20.897], [4.04, 5.293, 18.699], [8.687, 0.296, 24.513], [2.533, -0.081, 19.514], [4.326, 3.824, 20.84], [8.437, 5.744, 20.326], [6.244, 0.297, 24.564], [2.492, 7.674, 19.85], [3.438, 0.3, 24.511], [0.999, 3.801, 24.57], [10.065, 7.3, 23.036], [5.563, 3.824, 19.154], [0.743, 6.996, 19.004], [10.064, 3.797, 23.044], [5.545, 4.061, 17.006], [8.654, 5.55, 22.552], [8.692, 7.301, 24.505], [3.407, 5.545, 22.552], [2.148, 9.052, 24.133], [3.404, 2.052, 22.557], [4.812, 3.794, 23.043], [10.064, 7.228, 20.774], [5.928, 5.543, 22.753], [6.644, 6.038, 16.924], [4.334, 2.236, 18.656], [9.748, 5.939, 14.824], [9.539, 3.782, 20.884], [5.277, 7.54, 14.463], [8.148, 1.713, 15.147], [0.556, 0.704, 19.171], [2.195, 8.392, 17.217], [5.011, 2.244, 16.485], [0.884, 6.748, 12.633], [1.457, 5.371, 20.224], [10.173, 5.232, 16.583], [4.082, 0.519, 14.351], [4.295, 9.311, 13.564], [8.147, -0.014, 14.735], [7.007, 7.85, 17.521], [1.843, 5.649, 15.356], [3.583, 6.794, 13.597], [-0.168, 9.035, 18.802], [8.702, 2.577, 16.846], [2.977, 9.952, 17.656], [9.713, 5.487, 18.754], [6.181, 6.597, 10.865], [3.951, 0.431, 16.364], [6.913, 5.342, 18.976], [7.116, 6.68, 14.904], [2.177, 0.964, 14.328], [1.241, 0.398, 17.208], [9.546, 2.169, 18.652], [0.451, 3.868, 19.415], [4.746, 6.415, 16.134], [1.463, 5.324, 17.74], [1.933, 7.016, 14.135], [7.601, 7.504, 20.427], [0.097, 3.409, 16.306], [1.508, 2.04, 15.936]]}, "run_times": ["melt and quench of 2 cells with the learned potential PET-MAD, 64 runs (177 atoms): 2,523 to 6,088 s each on 4 vCPUs (AMD EPYC, Intel Xeon).", "r²SCAN relaxation, 128 runs (177 atoms): 108 to 919 s each on 16 vCPUs (AMD EPYC, Intel Xeon).", "HSE06 single point, 4 runs (177 atoms): 481 to 632 s each on 16 vCPUs (AMD EPYC)."]}